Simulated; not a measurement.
{"formula": "K2CaZr(C2O4)4·8H2O", "space_group": "I-4", "property": "refractive index and optical absorption", "method": {"name": "r²SCAN+rVV10 by independent particles, moved to HSE06's gap, without excitons, local fields, phonons or spin–orbit coupling", "program": "dft", "known_error": "In our tests on 54 crystals with direct gaps over 1.2 eV, it missed the refractive index measured below the gap by 3% on average, while Abbe numbers were about a quarter too high, and absorption near the edge was often only half the measured."}, "notes": ["The remaining notes are on the crystal's structure and ground state.", "The gap in r²SCAN+rVV10 is typically 20 to 30% too narrow, by our tests."], "structure": {"cell": {"a": 11.294, "c": 8.66}, "sites": [["K", "2a", 0, 0, 0], ["K", "2c", 0, 0.5, 0.25], ["Ca", "2b", 0, 0, 0.5], ["Zr", "2d", 0, 0.5, 0.75], ["H", "8g", 0.0911, 0.2459, 0.2624], ["H", "8g", 0.0917, 0.7413, 0.9906], ["H", "8g", 0.1684, 0.7499, 0.1394], ["H", "8g", 0.1678, 0.2509, 0.1123], ["C", "8g", 0.0015, 0.2782, 0.5465], ["C", "8g", 0.0072, 0.7685, 0.7122], ["O", "8g", 0.0035, 0.2062, 0.4386], ["O", "8g", 0.005, 0.687, 0.8154], ["O", "8g", 0.0066, 0.3899, 0.5367], ["O", "8g", 0.016, 0.8755, 0.7341], ["O", "8g", 0.1469, 0.2951, 0.2057], ["O", "8g", 0.1478, 0.792, 0.044]], "relaxed_in": "r²SCAN+rVV10", "starting_structure": "a measured one from the Crystallography Open Database"}, "values": {"refractive_index_at_long_wavelengths": 1.57, "electronic_permittivity": 2.46, "refractive_index_at_589_nm": 1.58, "refractive_index_at_589_nm_by_polarisation": {"across c": 1.59, "along c": 1.58}, "birefringence_at_long_wavelengths": 0.009, "birefringence_at_589_nm": 0.013, "abbe_number": 49, "onset_of_direct_absorption_at_1_per_μm_eV": 5.44, "onset_above_band_gap_eV": 0.54, "onset_of_direct_absorption_at_10_per_μm_eV": 6.16, "direct_absorption_at_589_nm_per_μm": 0, "efficiency_of_an_ideal_solar_cell_0.5_μm_thick_by_direct_absorption_percent": 0.0}, "ground_state": {"method": "r²SCAN+rVV10", "program": "dft", "energy_above_hull_meV_per_atom": 35, "magnetic_order": "none"}, "notes_on_the_results": {"notes": ["Every transition is moved up by 1.31 eV, which makes the least direct gap 4.93 eV, as in HSE06. The band gap in HSE06 is 4.91 eV, and without phonons nothing is absorbed between the two.", "The transition across r²SCAN+rVV10's least direct gap, at Γ, is forbidden or nearly so: its Kane energy 2|p|²/m is under 0.01 eV. The first transition at that point whose mean Kane energy is 1 eV or more lies 1.57 eV higher.", "Direct absorption that is under 1 per μm, but can still matter in a thick piece, begins at the least direct gap of 4.93 eV.", "The polarisations' onsets lie close together: their spread, from where one reaches 1 per μm to where all do, is 0.01 eV.", "Up to 12 eV, the mean ε₂, smoothed, has 7 peaks, of which the lowest in energy and the most prominent are 2.3 at 6.7 eV, 1.7 at 8.4 eV, 2.3 at 9.5 eV and 2.5 at 10.8 eV.", "The onsets share the error of HSE06's gap. In our tests on crystals other than halides to which it gave 4 to 6 eV, HSE06 missed 14 measured band gaps by 0.4 eV on average, nearly always too narrow, and 28 edges of absorption by as much, either way."]}, "run_times": {"this_property": ["HSE06 single point with band energies (52 atoms, 3×3×3 k-mesh, bands at 4 k-points): 96 s on 16 vCPUs (AMD EPYC).", "r²SCAN+rVV10 single point with independent-particle optics, 2 runs (52 atoms, 32 k-points): 44 s (1 k-point for the optics, 91 empty bands) and 6.5 min (141 empty bands) on 16 vCPUs (AMD EPYC).", "Together these used 2.4 vCPU-hours."]}}